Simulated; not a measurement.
{"formula": "TaFeB3", "space_group": "Cmcm", "property": "orbital make-up of the electronic states", "method": {"name": "r²SCAN, with Löwdin's projections of the states", "program": "our DFT code", "known_error": "In our tests on 61 crystals, our DFT code and VASP agreed within 0.05 eV on a centre and 1 point on a share nine times in ten, but another choice of orbitals often changes a share by 10 to 60% of itself, and typically moves a centre by 0.1 eV, or by 0.3 for an early metal's d and 0.7 for a metal's p."}, "notes": ["Our DFT code projects the states on free atoms' orbitals, made orthogonal by Löwdin's method, and our own script averages over energy, so counts and shares are approximate.", "A shell's centre is the mean energy of the middle 80% of its filled states, over all its element's atoms, and its marks are the means around their 10% and 90% points. Its count includes its share of the bonds, so a formally empty shell has one too.", "Energies are from the Fermi level, and states are counted down to −12 eV, or −17 for Ta 5d and B 2p. A shell may have gaps between its marks, so its centre is a mean and needn't be a level. Weight in a distant band can pull a mark far out, and the centre too.", "Densities of states are of both spins, and are converged to about 5%, except beside narrow peaks and in dips. Those at the Fermi level are averaged over about 0.1 eV, so beside a steep edge they take in its tail.", "The rest of the states lies in shells that aren't named, such as most elements' outer s, or in no orbital, as between the atoms. Most metals' empty p shells aren't projected on, so their neighbours' counts and shares take in part of that weight.", "These states are calculated without spin–orbit coupling, which would split Ta 5d.", "The remaining notes are on the crystal's structure and ground state.", "r²SCAN puts the magnetic metals Cr, Fe and Co too low in energy beside many of their compounds, so one that has been made can seem unstable, most of all where that element is among its competing phases.", "r²SCAN can give a metal moments that are too large, or that the real one lacks, and can choose the wrong order."], "caution": "The crystal's structure or ground state is in some doubt; see the notes after the results.", "values": {"filled_shells": {"Ta 5d": {"electrons_per_atom": 4.0, "centre_eV": -5.03, "lower_mark_eV": -10.7, "upper_mark_eV": -1.2}, "Fe 3d": {"electrons_per_atom": 6.8, "centre_eV": -2.72, "lower_mark_eV": -5.3, "upper_mark_eV": -0.7}, "B 2p": {"electrons_per_atom": 2.6, "centre_eV": -6.13, "lower_mark_eV": -10.9, "upper_mark_eV": -2.9}}, "states_at_the_fermi_level_per_eV_per_atom": 0.29, "mean_states_per_eV_per_atom_in_ranges_from_the_fermi_level": {"−1.5 to 0 eV": 0.34, "−0.3 to 0 eV": 0.26, "0 to 0.3 eV": 0.34, "0 to 1.5 eV": 0.39}, "shares_at_the_fermi_level_percent": {"Fe 3d": 58, "Ta 5d": 26, "B 2p": 13, "the rest": 3}, "states_at_the_fermi_level_per_eV_per_atom_of_its_element": {"Ta 5d": 0.37, "Fe 3d": 0.83, "B 2p": 0.062}}, "structure": {"cell": {"a": 3.223, "b": 17.946, "c": 3.025}, "sites": [["Ta", "4c", 0, 0.0758, 0.25], ["Fe", "4c", 0, 0.7962, 0.25], ["B", "4c", 0, 0.3721, 0.25], ["B", "4c", 0, 0.4744, 0.25], ["B", "4c", 0, 0.6807, 0.25]], "relaxed_in": "r²SCAN", "starting_structure": "a calculated one from the Open Quantum Materials Database"}, "ground_state": {"method": "r²SCAN", "program": "our DFT code", "energy_above_hull_meV_per_atom": 37, "magnetic_order": "antiferromagnetic"}, "notes_on_the_results": {"notes": ["Within 1.5 eV of the Fermi level the density of states, per eV and atom and averaged over about 0.1 eV, is highest (0.61) at −0.90 eV. It stays above half of that from −1.18 to −0.63 eV. Within 1.5 eV of the Fermi level it is lowest (0.24) at −0.45 eV.", "The remaining notes are on the crystal's structure and ground state.", "In its magnetic order, a distortion shifts atoms by up to 0.01 Å, which is averaged out in the structure that is given."]}, "run_times": {"this_property": ["Our DFT code, r²SCAN single point with density of states (20 atoms, 288 k-points, 1,936-point k-mesh for the density of states, spin-polarised): 67 s on 16 vCPUs (AMD EPYC)."]}}